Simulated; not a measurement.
{"formula": "Cu6AsSe2", "space_group": "C2/c", "property": "orbital make-up of the electronic states", "method": {"name": "r²SCAN, with Löwdin's projections of the states", "program": "our DFT code", "known_error": "In our tests on 61 crystals, our DFT code and VASP agreed within 0.05 eV on a centre and 1 point on a share nine times in ten, but another choice of orbitals often changes a share by 10 to 60% of itself, and typically moves a centre by 0.1 eV, or by 0.3 for an early metal's d and 0.7 for a metal's p."}, "notes": ["Our DFT code projects the states on free atoms' orbitals, made orthogonal by Löwdin's method, and our own script averages over energy, so counts and shares are approximate.", "A shell's centre is the mean energy of the middle 80% of its filled states, over all its element's atoms, and its marks are the means around their 10% and 90% points. Its count includes its share of the bonds, so a formally empty shell has one too.", "Energies are from the Fermi level, and states are counted down to −12 eV, or −17 for As 4s, As 4p and Se 4p. A shell may have gaps between its marks, so its centre is a mean and needn't be a level. Weight in a distant band can pull a mark far out, and the centre too.", "Densities of states are of both spins, and are converged to about 5%, except beside narrow peaks and in dips. Those at the Fermi level are averaged over about 0.1 eV, so beside a steep edge they take in its tail.", "The rest of the states lies in shells that aren't named, such as most elements' outer s, or in no orbital, as between the atoms. Most metals' empty p shells aren't projected on, so their neighbours' counts and shares take in part of that weight.", "These states are calculated without spin–orbit coupling, which would split Se 4p."], "structure": {"cell": {"a": 14.037, "b": 6.057, "c": 7.933, "beta": 121.28}, "sites": [["Cu", "8f", 0.0319, 0.1643, 0.1207], ["Cu", "8f", 0.1076, 0.1679, 0.8907], ["Cu", "8f", 0.1258, 0.4778, 0.6112], ["As", "4e", 0, 0.4963, 0.25], ["Se", "8f", 0.1785, 0.085, 0.6725]], "relaxed_in": "r²SCAN", "starting_structure": "a calculated one from the Alexandria database"}, "values": {"filled_shells": {"Cu 3d": {"electrons_per_atom": 9.7, "centre_eV": -2.76, "lower_mark_eV": -4.2, "upper_mark_eV": -1.6}, "As 4s": {"electrons_per_atom": 1.7, "centre_eV": -11.82, "lower_mark_eV": -12.5, "upper_mark_eV": -5.2}, "As 4p": {"electrons_per_atom": 4.2, "centre_eV": -4.02, "lower_mark_eV": -6.6, "upper_mark_eV": -0.5}, "Se 4p": {"electrons_per_atom": 4.8, "centre_eV": -3.95, "lower_mark_eV": -6.3, "upper_mark_eV": -0.7}}, "states_at_the_fermi_level_per_eV_per_atom": 0.43, "mean_states_per_eV_per_atom_in_ranges_from_the_fermi_level": {"−1.5 to 0 eV": 0.61, "−0.3 to 0 eV": 0.5, "0 to 0.3 eV": 0.27, "0 to 1.5 eV": 0.16}, "shares_at_the_fermi_level_percent": {"Cu 3d": 40, "Se 4p": 32, "As 4p": 18, "As 4s": 1, "the rest": 10}, "states_at_the_fermi_level_per_eV_per_atom_of_its_element": {"Cu 3d": 0.26, "As 4s": 0.021, "As 4p": 0.69, "Se 4p": 0.61}}, "ground_state": {"method": "r²SCAN", "program": "our DFT code", "energy_above_hull_meV_per_atom": 70, "magnetic_order": "none"}, "notes_on_the_results": {"notes": ["Within 1.5 eV of the Fermi level the density of states, per eV and atom and averaged over about 0.1 eV, is highest (0.83) at the lower end of that range. Within 1.5 eV of the Fermi level it is lowest (0.044) at +0.65 eV."]}, "run_times": {"this_property": ["Our DFT code, r²SCAN single point with density of states (18 atoms, 294 k-points, 1,440-point k-mesh for the density of states): 3.7 min on 16 vCPUs (Intel Xeon)."]}}